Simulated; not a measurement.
{"material": "Fd-3m LuIr₂(110) on Pm-3m YZn(110)", "family": "joints between two conductors", "design": {"substrate": "YZn", "film": "LuIr2", "fit": 1}, "method": "One abrupt interface between two stoichiometric slabs in vacuum, at 0 K, with the film strained to the substrate. Indices are on the axes of each space group's standard setting. Each crystal was relaxed beforehand in r²SCAN+rVV10 in VASP. The learned potential PET-MAD ranked its faces and endings, and with D3 chose the arrangement, and but for magnetic metals and some other magnets set the film's thinning and inner displacements and each slab's far face, which DFT holds as they are. r²SCAN+rVV10 in our DFT code (PAW, 480 eV, dipole correction) relaxed up to 6 Å on each side of the interface, and the same atoms of each slab alone, for up to three pairs of endings. The values are those of the pair with the highest work of separation less the cost of its two cuts, which is the potential's less what the bare slabs gain in DFT.", "check_against_measurements": {"summary": "The works were compared with published values for 30 pairs. The 6 pairs of solid elements, whose values rest on estimated surface energies, were 0.27 J/m² off (root mean square), but the 24 of a metal on a carbide, nitride or boride, mostly measured as liquid drops and then raised by 28% (the median by which the solid metals' calculated surface energies exceed their liquids' measured surface tensions), were 1.3 J/m² too high on average, and their differences hardly beat predicting none (1.15 against 1.26 J/m²). The work functions of 41 faces, nearly all of elements, were 0.31 eV off, and 0.11 eV too low on average. Works between other compounds, and the distance, are unchecked. About a fifth of the library was added after this comparison: most of its magnets, ordered alloys and semimetals, every crystal of over 24 atoms, and those with Pr, Nd or a noble gas.", "properties": {"work of separation": {"bar": "missed, with an error in a change of 1.18 J/m², against a bar of 0.45 and 1.44 for predicting no change", "least_change_taken_as_resolved": "1.45 J/m²"}, "contact potential": {"bar": "missed, with an error in a change of 0.41 eV, against a bar of 0.30 and 0.82 for predicting no change", "least_change_taken_as_resolved": "0.45 eV"}}}, "known_limit": "Where our DFT code holds a lanthanide's 4f shell in the core, it uses pslibrary's PAW files with an added f projector. That projector was set by agreement with VASP, so a repeat in VASP isn't wholly independent.", "warnings": ["The 4f electrons of Lu are held in the core, as for a trivalent atom, by pslibrary's PAW files with an added f projector that was set by agreement with VASP.", "Nothing tests how far the two crystals would react in time, or whether this interface could be grown. Other faces, endings or oxygen contents can give very different values."], "substrate": {"formula": "YZn", "space_group": "Pm-3m", "lattice_lengths_A": [3.553, 3.553, 3.553], "face": "(110)", "cells_in_the_ending": 1, "outer_planes_before_relaxing": "YZn, YZn at 2.5 Å", "on_the_relaxed_bare_face": "each element's outermost atom lies at a depth of 0.0 Å for Y and 0.0 Å for Zn", "bare_work_function_eV": 3.78}, "film": {"formula": "LuIr2", "space_group": "Fd-3m", "lattice_lengths_A": [7.431, 7.431, 7.431], "face": "(110)", "cells_in_the_ending": 1, "outer_planes_before_relaxing": "Ir, Lu₂Ir₂ at 1.3 Å, Ir₂ at 2.6 Å (the cut goes through a plane of Ir₂, and leaves it partly filled, with Ir)", "on_the_relaxed_bare_face": "each element's outermost atom lies at a depth of 0.0 Å for Ir and 1.1 Å for Lu", "note": "The lattice lengths are the unstrained crystal's, and the bare levels the strained film's.", "bare_work_function_eV": 4.55}, "fit": "1 cell of LuIr₂(110) on 2 of YZn(110), with [1-10] along [1-10], in 35.7 Å² and 50 atoms; the film is strained by −4.4% and −4.4% in the plane and +4.4% along its normal", "values": {"work_of_separation_J_per_m2": 3.88, "shortest_distance_across_A": 2.43, "contact_potential_eV": 0.77}, "standard_errors": {"work_of_separation_J_per_m2": 0.05, "contact_potential_eV": 0.18, "shortest_distance_across_A": 0.03}, "definitions": {"work_of_separation_J_per_m2": "The energy to part the interface into two relaxed slabs, with the film still strained.", "shortest_distance_across_A": "The shortest distance between an atom of the substrate and one of the film.", "contact_potential_eV": "The film's work function less the substrate's, on the bare faces that join.", "standard_errors": "Rough allowances for tied endings, a field in a slab, charge in r²SCAN's bands or a semimetal's gap on the k-mesh. They aren't statistical, and leave out the method's own error."}, "search": ["the learned potential PET-MAD, with D3's dispersion, relaxed 30 placings of 3 pairs of endings, and has a work of separation of 4.10 J/m² for this one", "YZn ends, before relaxing and in one cell of its face, in YZn, YZn at 2.5 Å", "LuIr₂ ends, before relaxing and in one cell of its face, in Ir, Lu₂Ir₂ at 1.3 Å, Ir₂ at 2.6 Å (the cut goes through a plane of Ir₂, and leaves it partly filled, with Ir)"], "other_endings": ["in the same DFT with LuIr₂ ending in Ir₂, Lu₂Ir₂ at 1.3 Å, Ir₂ at 2.6 Å, which ranks 0.10 J/m² behind: contact potential +1.12 eV and work of separation 3.79 J/m², with a bare work function of 4.90 eV for LuIr₂ and Ir–Zn nearest across (its joined cell's furthest atom, of Ir, moved 0.76 Å)", "in the same DFT with LuIr₂ ending in Lu₂Ir₂, Ir₂ at 1.3 Å, Lu₂Ir₂ at 2.6 Å, which ranks 0.86 J/m² behind: contact potential +0.46 eV and work of separation 3.09 J/m², with a bare work function of 4.24 eV for LuIr₂ and Ir–Zn nearest across (its joined cell's furthest atom, of Lu, moved 0.32 Å)", "another pair of endings ties with the first, in this ranking or in the potential's alone, so its values could have come first"], "bonding": "shortest distance across 2.43 Å (Ir–Zn, the film's atom first); contacts within 1.17 times their covalent radii and 0.7 Å of both atoms' shortest: Ir–Zn 11.2 per nm² at 2.43–2.75 Å, Ir–Y 16.8 per nm² at 2.96–3.14 Å, Lu–Y 11.2 per nm² at 3.16–3.71 Å", "structure": {"cell_A": [[0.0, 5.025, 0.0], [-7.106, 0.0, 0.0], [0.0, 0.0, 38.4]], "symbols": "Y Zn Y Zn Y Zn Y Zn Y Zn Y Zn Y Zn Y Zn Y Zn Y Zn Ir Lu Lu Ir Ir Ir Ir Lu Lu Ir Ir Ir Ir Lu Lu Ir Ir Ir Ir Lu Lu Ir Ir Ir Ir Lu Lu Ir Ir Ir", "substrate_atoms": 20, "positions_from_the_learned_potential_A": [[-3.56, 5.02, 6.84], [-1.78, 2.51, 6.9], [-3.55, 2.51, 9.34], [-1.77, 5.02, 9.29], [-3.55, 0.0, 11.83], [-1.78, 2.51, 11.83], [-3.44, 2.52, 14.28], [-1.83, 0.01, 14.29], [-3.78, 5.02, 17.22], [-2.14, 2.51, 16.95], [-0.0, 5.02, 6.84], [-5.33, 2.51, 6.9], [-7.1, 2.51, 9.34], [-5.33, 5.02, 9.29], [0.0, 0.0, 11.83], [-5.33, 2.51, 11.83], [-7.07, 2.52, 14.37], [-5.27, 0.01, 14.42], [-0.31, 5.02, 16.81], [-5.11, 2.51, 16.5], [-6.93, 2.48, 31.56], [-4.42, 2.48, 30.48], [-6.42, 4.99, 30.47], [-1.87, 1.21, 30.38], [-1.89, 3.75, 30.4], [-3.69, 5.0, 29.14], [-0.24, 2.5, 28.94], [-1.03, 5.0, 27.69], [-2.86, 2.49, 27.68], [-5.47, 3.74, 27.74], [-5.49, 1.22, 27.75], [-0.12, 2.49, 26.3], [-3.73, 5.01, 26.33], [-4.58, 2.49, 24.98], [-6.4, 5.0, 24.98], [-1.93, 1.23, 24.98], [-1.94, 3.74, 24.98], [-3.74, 5.0, 23.6], [-0.14, 2.5, 23.6], [-1.06, 4.99, 22.32], [-2.83, 2.48, 22.3], [-5.46, 3.72, 22.17], [-5.5, 1.22, 22.21], [-0.32, 2.48, 20.91], [-3.58, 5.01, 20.8], [-4.4, 2.49, 19.61], [-6.38, 5.0, 19.8], [-1.87, 1.2, 19.2], [-1.89, 3.77, 19.26], [-6.81, 2.5, 18.21]], "relaxed_positions_A": [[-3.56, 5.02, 6.84], [-1.78, 2.51, 6.9], [-3.55, 2.51, 9.34], [-1.77, 5.02, 9.29], [-3.55, 0.0, 11.83], [-1.78, 2.51, 11.83], [-3.46, 2.51, 14.31], [-1.85, -0.0, 14.34], [-3.77, 5.02, 17.2], [-2.11, 2.51, 16.96], [-0.0, 5.02, 6.84], [-5.33, 2.51, 6.9], [-7.1, 2.51, 9.34], [-5.33, 5.02, 9.29], [0.0, 0.0, 11.83], [-5.33, 2.51, 11.83], [-7.08, 2.51, 14.39], [-5.28, -0.0, 14.49], [-0.28, 5.01, 16.85], [-5.15, 2.51, 16.56], [-6.87, 2.48, 31.65], [-4.37, 2.48, 30.57], [-6.37, 5.0, 30.56], [-1.82, 1.21, 30.48], [-1.84, 3.75, 30.49], [-3.64, 5.0, 29.23], [-0.19, 2.5, 29.03], [-0.98, 5.0, 27.78], [-2.81, 2.49, 27.78], [-5.41, 3.74, 27.83], [-5.44, 1.22, 27.84], [-0.07, 2.49, 26.39], [-3.68, 5.01, 26.43], [-4.53, 2.49, 25.07], [-6.34, 5.0, 25.07], [-1.88, 1.23, 25.07], [-1.89, 3.75, 25.07], [-3.7, 5.0, 23.7], [-0.05, 2.5, 23.7], [-1.0, 5.0, 22.43], [-2.77, 2.49, 22.4], [-5.43, 3.75, 22.22], [-5.44, 1.24, 22.24], [-0.27, 2.49, 20.98], [-3.47, 5.01, 20.94], [-4.39, 2.5, 19.69], [-6.38, 5.01, 19.84], [-1.88, 1.21, 19.25], [-1.87, 3.78, 19.26], [-6.82, 2.5, 18.32]], "largest_force_eV_per_A": 0.045}, "run_times": ["structure search with the learned potential PET-MAD and D3 (50 atoms): 125 s on 16 vCPUs (AMD EPYC).", "r²SCAN+rVV10 relaxation of a slab in our DFT code, 6 runs (30 to 50 atoms): 98 to 297 s each on 16 vCPUs (AMD EPYC, Intel Xeon).", "r²SCAN+rVV10 single point of a slab in our DFT code, 6 runs (30 to 50 atoms): 76 to 805 s each on 16 vCPUs (AMD EPYC, Intel Xeon).", "r²SCAN+rVV10 relaxation of a slab in our DFT code (20 atoms): 36 s on 16 vCPUs (Intel Xeon).", "r²SCAN+rVV10 single point of a slab in our DFT code (20 atoms): 34 s on 16 vCPUs (Intel Xeon)."]}